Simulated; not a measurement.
{"formula": "FeSe2", "space_group": "Pnnm", "property": "the elastic constants, and the bulk, shear and Young's moduli, in a hybrid", "method": {"name": "small strains in a hybrid, starting from the crystal as relaxed in HSEsol", "program": "dft", "run_in": "HSEsol", "as_run": ["The DFT code strained the relaxed crystal in HSEsol. Its stresses are corrected for a coarse k-mesh by runs of r²SCAN."], "in_general": "The crystal is strained slightly along each independent direction, in the hybrid that relaxed it and its own magnetic order. Each cell's atoms are relaxed on a coarse k-mesh, and r²SCAN's change of stress on a fine one corrects for that, except in a magnetic or correlated insulator, or where a strain nearly closes r²SCAN's gap. The moduli are Hill's means at 0 K. The DFT code relaxes the crystal and each strained cell's atoms, and gives the stresses. Our own scripts combine them and fit the constants."}, "notes": ["The DFT code strained the relaxed crystal in HSEsol. Its stresses are corrected for a coarse k-mesh by runs of r²SCAN."], "structure": {"cell": {"a": 4.7, "b": 5.703, "c": 3.559}, "sites": [["Fe", "2a", 0, 0, 0], ["Se", "4g", 0.2066, 0.374, 0]], "relaxed_in": "HSEsol", "starting_structure": "a measured one from the Crystallography Open Database"}, "values": {"bulk_modulus_in_GPa": 127, "shear_modulus_in_GPa": 109, "Young's_modulus_in_GPa": 255}, "notes_on_the_results": {"notes": ["Elastic constants in GPa (atoms relaxed under strains of about 1%, x along a and y in the plane of a and b): C₁₁ = 275, C₁₂ = 40.8, C₁₃ = 78.9, C₂₂ = 322, C₂₃ = 31.1, C₃₃ = 246, C₄₄ = 81.0, C₅₅ = 116, C₆₆ = 130.", "A polycrystal, by Hill's mean: bulk modulus 127 GPa, shear modulus 109 GPa, Young's modulus 255 GPa, Poisson's ratio 0.17.", "Held at the hybrid's lattice and not its own, and with its atoms relaxed, r²SCAN gives a bulk modulus of 146 GPa and a shear modulus of 111 GPa."]}, "run_times": {"this_calculation": ["r²SCAN relaxation in a fixed cell for the elastic constants, 7 runs (6 atoms, 480 k-points, 4 steps): 8 to 50 s each on 16 vCPUs, summing to 2.2 min.", "HSEsol relaxation in a fixed cell for the elastic constants, 6 runs (6 atoms, 72 k-points, 4 steps): 58 s to 3.2 min each on 16 vCPUs, summing to 11 min.", "r²SCAN single point for the elastic constants, 12 runs (6 atoms): from 4 s (72 k-points) to 17 s (480 k-points) on 4 vCPUs, summing to 1.9 min.", "Together these used 3.5 vCPU-hours."]}}